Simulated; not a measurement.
{"what": "One Ar atom of 50 eV hits bare amorphous Al₂O₃, along the normal, as an ion from a plasma would", "aimed_at": "a point 0.1 Å from the middle of the widest gap between the top atoms", "series": "Other records change one of the energy, the projectile, the angle, the aim and the surface.", "method": "Born–Oppenheimer dynamics on r²SCAN forces from plane-wave PAW DFT in VASP, at a cutoff of 400 eV, with the PAW files Al_GW, O_GW_new, H_GW and Ar_GW, the Γ point, Gaussian smearing of 0.08 eV and no dipole correction. Our script moved the atoms by velocity Verlet, with a varying time step. The slab was relaxed in r²SCAN, to forces of 0.03 eV/Å, and starts at rest, with no thermal or zero-point motion. The Ar arrives as a neutral atom with 50 eV far from the surface, and stands for an ion that has been neutralised on its way in. The atoms at the slab's back are on weak springs, with friction and a mass of at least 16 daltons, so that they take up the shock as a deep solid would. Atoms over 6.0 Å to the side of the first contact have a weaker friction, which takes up what would have spread sideways, unless the projectile has touched them or they're off their sites. Spin-polarised states are tried as atoms come loose. They're also tried every 70 steps while a bond is broken. From 94 fs on, up to 32 more trials come every four steps while a recoil of B, C, N, O, S, Se, Mo or W that has been torn from its bonds has no moment, or has come back with a high spin (when a lower one is tried), and up to 20 of them every ten steps while a bond is broken and there's no spin. A torn recoil counts as loose. If a trial's state is lower, and the atom or group that gains the moment is loose, that gets the difference back as motion, having been pulled back by too high a state. Otherwise the difference is lost. Whatever comes clear of the slab is taken out of the cell, and its energy is corrected for the rest of its way by calculating it and the slab apart. The run ends 60 fs after the last atom had 1 eV or was on its way out, or at a limit of time or steps. It goes on for up to 510 fs after the hardest collision while a halogen, or a projectile heavier than He, is driven in and most of the energy is potential, since it may then rebound. If a bond has changed, an atom other than H is over 2 Å from its place, or the slab has gained or lost an atom, it's then relaxed with its back held, which is a sudden quench.", "surface": "The slab was cut from a glass that the learned potential PET-MAD-S 1.6 quenched from the melt, and that r²SCAN+rVV10 relaxed to zero stress. Its lower part is held, and carries three split water molecules. That potential placed the water, and annealed the slab, and r²SCAN+rVV10 then chose among several forms. This is one patch of 1.1 nm² of one glass, whose sites differ from each other and from other patches'. For this impact it was repeated sideways, to 2 times the area. The cell is Al₇₂O₁₁₄H₁₂, over 222 Å², and 10.1 Å thick. Here only 60 atoms count as its back, and the rest are free.", "known_errors": "This is one trajectory, and no yield or mean. The first collision changes smoothly with the aim and the energy, but what leaves and what damage stays can change wholly with a shift of a few tenths of an Å, as a real surface's vibrations would bring. The surface is undamaged, where one under a plasma is soon disordered. The electrons stay in their ground state, so an ion's neutralisation energy and any heating of the electrons are left out. Along the part of its path that lies no more than 1 Å outside the slab, Lindhard and Scharff's formula puts the projectile's loss to them at 2.9 eV (6% of its energy), which is only a rough guide for so slow an atom, and ignores the slab's gap, which should lessen it. The usual cells' sizes and frictions were tested with the learned potential NEP89 and a ZBL repulsion, on 780 impacts of Ar at 25 to 75 eV on 13 surfaces, against cells of about 800 to 1,500 atoms, which for the amorphous ones were wider but no deeper. The projectile's fate was the same in 97%, and the energy that it kept differed by a mean 0.4% of the impact's. Where either cell lost an atom off its top, both lost as many in about 70%. The counts of broken bonds differed by 28% of their mean. This sort of impact hasn't been checked against measurements.", "doubts": ["Some of these results are doubtful; see the notes after them."], "depths": "Depths count down from the host's top, which is the highest atom of its own elements in the slab at rest, outside any loose molecule, and are negative above that. Bonds are judged by distance.", "first_atoms_near_the_line_of_flight_in_r²SCAN": [{"atom": "O", "depth_Å": 1.58, "off_the_line_by_Å": 0.6, "bonded_to": "3 Al", "its_shortest_bond_Å": 1.78, "Bader_charge_e": -1.67}, {"atom": "Al", "depth_Å": 1.72, "off_the_line_by_Å": 1.78, "bonded_to": "4 O", "its_shortest_bond_Å": 1.7, "Bader_charge_e": 2.48}, {"atom": "Al", "depth_Å": 2.24, "off_the_line_by_Å": 1.63, "bonded_to": "4 O", "its_shortest_bond_Å": 1.76, "Bader_charge_e": 2.48}, {"atom": "O", "depth_Å": 6.1, "off_the_line_by_Å": 1.98, "bonded_to": "3 Al", "its_shortest_bond_Å": 1.74, "Bader_charge_e": -1.66}], "the_hardest_collision": {"about": "The step with the greatest force on the projectile, before anything had left. Its potential energy counts from the slab at rest and the projectile far away, and is a single point in each method on r²SCAN's structures.", "fs": 17.1, "depth_Å": 0.65, "nearest_atom": "O", "distance_Å": 1.47, "r²SCAN_force_eV_per_Å": 33.9, "the_projectile's_kinetic_energy_eV": 26.71, "potential_energy_eV": {"r²SCAN": 15.22, "r²SCAN+rVV10": 15.04, "PBEsol": 14.43, "RPBE": 15.74}, "the_methods'_spread": "1.31 eV, which is 3% of the impact's energy"}, "afterwards": {"about": "The slab was relaxed in r²SCAN to forces of 0.05 eV/Å, which can leave a few tenths of an eV of strain. The lasting energy is that of this slab, and of each atom or group that was taken out, relaxed and at rest, over the untouched slab's and the free projectile's. The other methods' are single points on r²SCAN's structures.", "lasting_energy_eV (negative is downhill)": {"r²SCAN": 2.47, "r²SCAN+rVV10": 2.35, "PBEsol": 2.07, "RPBE": 2.77}, "methods_on_its_sign": "they agree", "starting_places_with_no_like_atom_within_1_Å": "2 Al and 1 O", "the_furthest_moves_of_over_1_Å": ["O from -0.58 0.14 -1.58 to -1.25 -1.02 -3.46", "O from -1.11 -1.82 -3.50 to -0.02 -3.47 -3.68", "Al from -0.74 -1.63 -1.72 to -0.29 -3.35 -1.86", "O from 0.77 -3.96 -3.90 to 2.19 -4.91 -3.41", "Al from 0.34 1.59 -2.24 to 0.85 2.70 -3.07"]}, "starting_structure": {"about": "36 atoms at and beneath the first contact, relaxed in r²SCAN. All places are in Cartesian Å, with x and y from the aim, and z from the host's top. The line of flight crosses x = y = 0 at z = -0.49.", "cell": [[10.29, 10.699, 0.0], [-10.437, 10.699, 0.0], [0.0, 0.0, 24.1]], "r²SCAN_gap_on_these_k-points_eV": 4.3, "atoms": ["O 3.11 2.57 -0.64", "O 3.08 -0.71 -0.84", "Al 2.13 4.06 -0.93", "O -2.06 -2.46 -1.05", "Al 3.14 0.95 -1.16", "O 0.50 2.99 -1.18", "O -2.63 2.20 -1.23", "Al -2.80 -3.99 -1.30", "O 0.77 -2.50 -1.46", "O -0.58 0.14 -1.58", "Al -3.20 3.72 -1.69", "Al -0.74 -1.63 -1.72", "Al -0.46 4.39 -1.72", "O 4.78 1.20 -1.85", "Al 2.28 -1.73 -1.92", "Al 0.34 1.59 -2.24", "Al 1.39 -4.01 -2.23", "Al -2.08 0.97 -2.25", "O 3.04 -3.30 -2.26", "O 2.01 1.11 -2.64", "O -3.24 -0.18 -2.85", "O -1.01 1.81 -3.39", "Al -2.98 -2.00 -3.40", "O -0.38 4.29 -3.44", "O -1.11 -1.82 -3.50", "O 1.68 -1.31 -3.60", "O 4.21 -0.29 -3.89", "O 0.77 -3.96 -3.90", "Al 2.52 0.16 -4.06", "Al 0.38 -2.25 -4.39", "Al -1.57 3.28 -4.48", "O 2.04 0.90 -5.54", "O -0.44 2.49 -5.90", "Al 1.30 2.50 -5.96", "O 0.45 -1.93 -6.10", "O -1.56 -0.31 -6.59"]}, "notes_on_the_results": {"doubts": ["The run reached its limit of time at 700 fs, so more might yet have happened."]}, "run_times": ["r²SCAN relaxation in VASP (198 atoms): 1,789 s on 32 vCPUs (AMD EPYC).", "single points of a free atom or molecule in VASP, in several spin states (r²SCAN) (1 atoms): 32 s on 16 vCPUs (AMD EPYC).", "a leg of a r²SCAN trajectory in VASP, 14 runs (199 atoms): 972 to 13,383 s each on 32 vCPUs (AMD EPYC, Intel Xeon).", "single points in VASP (r²SCAN, r²SCAN+rVV10, PBEsol, RPBE), 3 runs (198 to 199 atoms): 464 to 621 s each on 32 vCPUs (AMD EPYC).", "single points of a free atom or molecule in VASP, in several spin states (r²SCAN, r²SCAN+rVV10, PBEsol, RPBE) (1 atoms): 54 s on 16 vCPUs (AMD EPYC).", "r²SCAN relaxation in VASP, after an impact (198 atoms): 7,367 s on 32 vCPUs (AMD EPYC).", "r²SCAN single point in VASP, with Bader's charges by critic2 (198 atoms): 412 s on 32 vCPUs (AMD EPYC)."]}